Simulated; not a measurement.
{"material": "amorphous SiO₂/largely crystalline HfO₂ with an oxide layer of 75% Y and 25% Ge", "family": "dipole layers between amorphous silica and largely crystalline hafnia", "design": {"dopant": "Y", "codopant": "Ge", "share": 25}, "added_cations_1e14_per_cm2": {"Ge": 1.81, "Y": 5.44}, "method": "Learned potentials made this structure. NEP89 quenched the two films, and PET-MAD relaxed them, and then, with every mass set to 25 u, melted the middle of the stack at 5000 K, held it at 3200 K for 4.5 ps, cooled it to 1400 K in 9 ps and then to 100 K, and relaxed it. r²SCAN at 500 eV (PAW, Γ point, dipole correction) then relaxed it for up to 12 steps, towards 0.12 eV/Å. Atoms tagged 0 stayed where the potentials put them, and those tagged 2 moved as one body. The undoped stacks' and crystalline oxides' values were calculated beforehand in the DFT code, with the same PAW files. A threshold shift is the vacuum step of a blank, which is the same stack with a layer of HfO₂, less this stack's.", "check_against_measurements": "This method missed its check: for six elements, differences between mean shifts were 0.32 V off, where 0.25 was allowed and predicting no change gives 0.44. That supports a large change's direction, and not its size. The other quantities are unchecked. No measured shift was compared for Ge. Measured with Y alone, in other stacks: −0.14 V for 0.1 nm of its oxide, and −0.22 V for 0.7 nm (Zheng et al., IEEE Transactions on Electron Devices, 2022).", "limits": "There is no silicon channel, gate metal or fixed charge, and the layer was put at the interface by hand. The potentials have no explicit long-range electrostatics. PET-MAD's energies favour large dipoles more than r²SCAN's do, so it probably exaggerates differences between layers. The slab's free faces can set its gap. The melt's height is fixed by an assumed volume for each oxide, which the added thickness mostly repeats.", "note": "This is one small glass. Its step scatters from glass to glass by 0.6 to 1.2 V, depending on the layer, so only the mean of many is a prediction. A state's shares are as the DFT code divides it among the atoms, and another division would give other shares.", "zero_of_the_shifts": "The blank only adds HfO₂ to HfO₂, which should shift nothing, yet its vacuum step lies 0.26 ± 0.05 V from that of the stack with no layer, for an unknown cause. So the zero of these shifts is unsure by about that much, and those from the blank were mostly more negative than the measured ones.", "threshold_shift_of_all_cells_V": {"mean": -0.322, "standard_error": 0.075, "cells": 128, "mean_from_the_stack_with_no_layer": -0.057}, "r2SCAN": {"vacuum_step_hafnia_less_silica_eV": -1.342, "slab_gap_eV": 3.647, "highest_filled_state_shares": {"O": 0.96, "Si": 0.01, "Hf": 0.0, "Ge": 0.01, "Y": 0.02}, "lowest_empty_state_shares": {"O": 0.51, "Si": 0.06, "Hf": 0.29, "Ge": 0.11, "Y": 0.04}, "threshold_shift_V": -0.519, "largest_force_left_eV_per_angstrom": 0.111, "dopants": {"Ge": {"effective_coordination_number": 3.75, "oxygen_bond_angstrom": 1.739, "share_of_its_oxygens_on_Si": 0.62, "share_of_its_oxygens_on_Hf": 0.12}, "Y": {"effective_coordination_number": 5.07, "oxygen_bond_angstrom": 2.252, "share_of_its_oxygens_on_Si": 0.4, "share_of_its_oxygens_on_Hf": 0.6}}, "Si_O_Si_bridges": 40, "oxygens_on_one_Si": 16, "O_O_bonds": 0}, "structure_from_the_learned_potentials": {"cell_angstrom": [10.5, 10.5, 29.0], "elements": "O O O O Si O Si O O O O O Si O O Si Si Si O Si Si O O O Si O Si O O Si O O O Si O O O O O Si Si O O Si O O O O O Si Si O O O O O O Si Si O Si O O O Si Si O O Si O O Si O Hf Hf O O O O O O O O O O O O Hf O O Hf Hf O O O Hf Hf O O Hf O Hf Hf O Hf Hf Hf Hf O O Hf O Hf O O O O O O O O O O Hf O O O O Hf Hf Hf Hf O O O O Hf O Hf O O Hf O O Ge O Y Y O O O Y Ge Y O O O O O O O O Y O Y", "tags": "010011110010000101000110111100010010000011101100100010111111000110101101212112222211122112221222111211121121112222121111211121222112122222212111111111111111111111111", "positions_angstrom": [[7.958, 3.794, 7.604], [6.265, 8.968, 10.053], [5.118, 6.359, 5.304], [9.864, 5.05, 6.053], [2.944, 9.639, 9.546], [0.791, 2.826, 9.691], [3.398, 4.431, 10.966], [7.179, 9.961, 12.291], [9.252, 0.925, 7.756], [0.346, 1.408, 5.622], [9.293, 4.9, 11.69], [6.62, 9.999, 7.618], [1.799, 3.466, 8.566], [5.679, 4.941, 7.393], [5.818, 0.955, 5.445], [2.941, 9.177, 12.5], [1.825, 1.175, 6.3], [0.176, 7.936, 12.121], [1.164, 7.209, 6.511], [4.845, 2.131, 5.996], [5.746, 4.946, 5.76], [6.215, 3.465, 9.751], [4.653, 5.323, 11.381], [1.703, 10.051, 6.306], [0.983, 1.37, 10.385], [3.24, 8.808, 10.92], [7.756, 8.725, 13.202], [0.687, 6.598, 12.861], [5.318, 7.782, 7.634], [0.31, 5.913, 7.085], [3.46, 8.271, 5.959], [4.002, 2.853, 11.551], [8.858, 8.914, 8.784], [5.643, 9.071, 8.567], [3.435, 0.223, 12.791], [2.117, 8.838, 8.384], [7.311, 4.863, 5.295], [4.976, 3.59, 5.244], [1.847, 2.175, 7.588], [2.095, 8.552, 6.786], [9.26, 7.43, 9.403], [7.968, 6.742, 10.018], [7.833, 0.583, 9.925], [9.296, 1.217, 6.126], [1.31, 9.051, 12.548], [3.134, 3.994, 9.379], [4.357, 10.012, 8.885], [9.771, 6.56, 8.11], [7.772, 9.313, 14.688], [6.4, 3.652, 8.077], [5.002, 7.804, 6.034], [8.697, 2.614, 5.55], [3.911, 4.056, 16.587], [8.28, 0.032, 5.576], [10.31, 0.322, 10.077], [6.642, 3.092, 12.284], [1.975, 4.591, 11.674], [9.07, 0.001, 9.072], [6.723, 10.337, 10.818], [5.134, 5.989, 18.189], [6.719, 10.214, 5.981], [3.318, 1.574, 5.722], [5.481, 2.404, 7.506], [1.222, 1.711, 11.964], [6.741, 3.292, 13.982], [8.514, 4.124, 6.108], [2.319, 0.586, 9.901], [6.064, 8.851, 5.356], [5.664, 2.603, 11.077], [10.473, 7.693, 10.507], [1.253, 4.799, 7.817], [2.728, 5.194, 16.395], [6.205, 2.391, 21.932], [8.76, 9.545, 19.511], [7.67, 2.388, 23.325], [7.357, 9.641, 17.869], [4.494, 2.128, 18.096], [0.952, 5.891, 21.936], [0.952, 9.395, 21.932], [0.955, 2.394, 21.942], [8.928, 9.404, 21.735], [3.716, 7.645, 23.691], [10.076, 4.106, 20.127], [4.724, 9.369, 18.172], [2.204, 8.951, 17.686], [6.522, 4.136, 23.754], [3.679, 9.405, 21.736], [1.064, 0.382, 17.642], [1.684, 2.314, 18.177], [3.714, 4.143, 23.702], [5.092, 7.639, 22.226], [7.675, 5.888, 23.324], [5.562, 7.759, 16.129], [1.277, 7.644, 23.744], [8.93, 2.392, 21.743], [5.086, 0.641, 22.224], [3.998, 2.071, 15.892], [7.471, 0.671, 19.895], [3.193, 6.295, 15.364], [10.336, 0.644, 22.227], [4.718, 0.607, 20.131], [6.014, 7.802, 18.092], [3.38, 9.28, 19.683], [6.528, 7.639, 23.75], [3.658, 5.844, 19.642], [5.959, 0.608, 18.476], [7.675, 9.393, 23.321], [3.184, 2.255, 19.655], [9.972, 0.756, 19.766], [2.214, 0.394, 19.573], [2.424, 5.891, 23.321], [6.202, 9.39, 21.936], [2.423, 2.392, 23.33], [8.962, 4.143, 23.698], [10.171, 5.972, 18.18], [1.27, 0.641, 23.754], [3.756, 8.409, 13.681], [7.671, 7.462, 19.209], [1.3, 4.374, 16.342], [2.602, 0.58, 16.265], [8.962, 0.64, 23.7], [2.289, 7.542, 19.934], [4.807, 4.089, 20.05], [8.804, 5.869, 19.687], [6.519, 0.641, 23.75], [8.046, 2.577, 14.693], [3.712, 0.644, 23.698], [1.274, 4.145, 23.756], [10.34, 7.644, 22.223], [8.674, 2.422, 19.43], [0.866, 7.601, 18.515], [10.338, 4.14, 22.23], [10.069, 7.702, 20.137], [8.929, 5.894, 21.739], [8.966, 7.645, 23.692], [3.682, 5.889, 21.738], [2.423, 9.396, 23.32], [3.679, 2.396, 21.744], [5.087, 4.137, 22.23], [2.359, 5.936, 17.902], [6.203, 5.887, 21.939], [0.824, 4.166, 18.397], [4.873, 7.658, 20.072], [9.262, 8.428, 12.698], [2.79, 1.83, 12.71], [6.612, 4.905, 14.058], [7.794, 0.495, 15.867], [5.845, 3.943, 18.106], [5.476, 2.575, 14.66], [0.288, 3.872, 13.772], [2.794, 2.487, 14.277], [3.837, 9.223, 15.991], [0.352, 4.921, 12.438], [7.268, 5.569, 11.615], [5.598, 1.016, 10.914], [5.381, 0.48, 16.255], [10.215, 9.237, 18.095], [7.207, 2.116, 17.831], [10.105, 0.872, 16.301], [2.328, 4.17, 19.805], [9.684, 3.13, 17.793], [6.834, 7.398, 12.978], [10.185, 2.965, 15.493], [7.594, 4.318, 19.387], [5.113, 6.617, 14.248]]}, "structure_after_r2SCAN": {"cell_angstrom": [10.5, 10.5, 29.0], "elements": "O O O O Si O Si O O O O O Si O O Si Si Si O Si Si O O O Si O Si O O Si O O O Si O O O O O Si Si O O Si O O O O O Si Si O O O O O O Si Si O Si O O O Si Si O O Si O O Si O Hf Hf O O O O O O O O O O O O Hf O O Hf Hf O O O Hf Hf O O Hf O Hf Hf O Hf Hf Hf Hf O O Hf O Hf O O O O O O O O O O Hf O O O O Hf Hf Hf Hf O O O O Hf O Hf O O Hf O O Ge O Y Y O O O Y Ge Y O O O O O O O O Y O Y", "tags": "010011110010000101000110111100010010000011101100100010111111000110101101212112222211122112221222111211121121112222121111211121222112122222212111111111111111111111111", "positions_angstrom": [[7.958, 3.794, 7.604], [6.26, 8.948, 10.047], [5.118, 6.359, 5.304], [9.864, 5.05, 6.053], [2.933, 9.659, 9.507], [0.769, 2.824, 9.665], [3.347, 4.412, 10.96], [7.026, 9.918, 12.334], [9.252, 0.925, 7.756], [0.346, 1.408, 5.622], [9.287, 4.885, 11.354], [6.62, 9.999, 7.618], [1.799, 3.466, 8.566], [5.679, 4.941, 7.393], [5.818, 0.955, 5.445], [2.822, 9.105, 12.39], [1.825, 1.175, 6.3], [0.066, 7.871, 12.051], [1.164, 7.209, 6.511], [4.845, 2.131, 5.996], [5.746, 4.946, 5.76], [6.17, 3.482, 9.732], [4.563, 5.303, 11.488], [1.703, 10.051, 6.306], [0.954, 1.348, 10.311], [3.17, 8.768, 10.837], [7.623, 8.564, 13.088], [0.499, 6.53, 12.836], [5.318, 7.782, 7.634], [0.31, 5.913, 7.085], [3.46, 8.271, 5.959], [3.944, 2.809, 11.483], [8.858, 8.914, 8.784], [5.643, 9.071, 8.567], [3.348, 0.134, 12.75], [2.117, 8.838, 8.384], [7.311, 4.863, 5.295], [4.976, 3.59, 5.244], [1.847, 2.175, 7.588], [2.095, 8.552, 6.786], [9.209, 7.411, 9.367], [7.871, 6.742, 9.896], [7.84, 0.551, 9.982], [9.296, 1.217, 6.126], [1.199, 8.988, 12.46], [3.139, 3.994, 9.365], [4.357, 10.012, 8.885], [9.771, 6.56, 8.11], [7.678, 8.969, 14.619], [6.4, 3.652, 8.077], [5.002, 7.804, 6.034], [8.697, 2.614, 5.55], [3.652, 3.776, 16.396], [8.28, 0.032, 5.576], [10.324, 0.27, 10.014], [6.587, 3.0, 12.185], [1.905, 4.59, 11.591], [9.045, -0.01, 9.062], [6.684, 10.312, 10.826], [4.961, 5.696, 17.841], [6.719, 10.214, 5.981], [3.318, 1.574, 5.722], [5.481, 2.404, 7.506], [1.149, 1.62, 11.897], [6.649, 3.177, 13.866], [8.514, 4.124, 6.108], [2.331, 0.617, 9.853], [6.064, 8.851, 5.356], [5.596, 2.55, 11.0], [10.443, 7.609, 10.445], [1.253, 4.799, 7.817], [2.523, 4.906, 16.018], [5.941, 2.091, 21.531], [8.546, 9.233, 19.121], [7.406, 2.089, 22.924], [7.15, 9.349, 17.526], [4.323, 1.825, 17.751], [0.688, 5.592, 21.534], [0.688, 9.096, 21.531], [0.691, 2.094, 21.541], [8.664, 9.104, 21.333], [3.452, 7.345, 23.29], [9.848, 3.811, 19.734], [4.527, 9.092, 17.807], [2.004, 8.684, 17.314], [6.258, 3.837, 23.353], [3.415, 9.106, 21.334], [0.868, 0.085, 17.272], [1.496, 2.035, 17.774], [3.45, 3.843, 23.301], [4.828, 7.34, 21.824], [7.41, 5.588, 22.923], [5.315, 7.459, 15.78], [1.013, 7.344, 23.343], [8.666, 2.092, 21.342], [4.822, 0.342, 21.823], [3.826, 1.814, 15.658], [7.252, 0.367, 19.551], [3.02, 5.872, 14.883], [10.072, 0.344, 21.826], [4.48, 0.312, 19.753], [5.802, 7.514, 17.715], [3.141, 8.992, 19.286], [6.263, 7.339, 23.349], [3.438, 5.558, 19.23], [5.761, 0.306, 18.144], [7.411, 9.093, 22.92], [2.968, 1.994, 19.267], [9.755, 0.464, 19.379], [1.997, 0.12, 19.188], [2.16, 5.592, 22.92], [5.938, 9.091, 21.534], [2.159, 2.093, 22.928], [8.698, 3.843, 23.297], [9.962, 5.673, 17.791], [1.006, 0.341, 23.352], [3.623, 8.238, 13.48], [7.466, 7.162, 18.813], [1.083, 4.121, 15.986], [2.41, 0.332, 15.895], [8.697, 0.341, 23.298], [2.05, 7.254, 19.545], [4.56, 3.775, 19.646], [8.584, 5.575, 19.285], [6.255, 0.342, 23.349], [7.93, 2.368, 14.479], [3.448, 0.344, 23.297], [1.01, 3.845, 23.355], [10.075, 7.344, 21.821], [8.462, 2.123, 19.048], [0.652, 7.311, 18.114], [10.074, 3.841, 21.829], [9.842, 7.397, 19.736], [8.665, 5.594, 21.337], [8.702, 7.345, 23.29], [3.418, 5.589, 21.337], [2.159, 9.096, 22.918], [3.415, 2.096, 21.342], [4.822, 3.838, 21.828], [2.174, 5.726, 17.479], [5.939, 5.587, 21.538], [0.598, 3.875, 18.017], [4.628, 7.374, 19.675], [9.125, 8.397, 12.51], [2.726, 1.75, 12.588], [6.589, 4.785, 13.95], [7.634, 0.293, 15.585], [5.658, 3.664, 17.715], [5.361, 2.509, 14.553], [0.044, 3.714, 13.462], [2.641, 2.467, 14.113], [3.687, 9.003, 15.66], [0.249, 4.878, 12.262], [7.265, 5.472, 11.448], [5.532, 0.97, 10.837], [5.202, 0.218, 15.898], [10.013, 8.955, 17.725], [7.023, 1.804, 17.478], [9.92, 0.574, 15.94], [2.093, 3.908, 19.407], [9.491, 2.814, 17.41], [6.723, 7.261, 12.739], [10.085, 2.659, 15.139], [7.382, 4.019, 18.997], [4.905, 6.347, 13.845]]}, "run_times": ["melt and quench of 2 cells with the learned potential PET-MAD, 64 runs (165 atoms): 2,286 to 6,324 s each on 4 vCPUs (AMD EPYC, Intel Xeon).", "r²SCAN relaxation, 128 runs (165 atoms): 93 to 1,275 s each on 16 vCPUs (AMD EPYC, Intel Xeon).", "HSE06 single point, 4 runs (165 atoms): 415 to 929 s each on 16 vCPUs (AMD EPYC, Intel Xeon)."]}